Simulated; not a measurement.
{"formula": "La3CuO6", "space_group": "P2/m", "property": "vacancy", "of": {"defect": "La vacancy", "site": ["La", "2n", 0.3857, 0.5, 0.7191], "charge": 0}, "method": {"name": "r²SCAN supercell, relaxed in a fixed cell", "program": "dft", "known_error": "In 25 pure metals the vacancy's energy was 0.3 eV from the measured one on average and up to 1.1 eV off, and five vacancies other than O's in compounds with a gap were 0.2 to 1.1 eV too low; no alloy or metallic compound was checked, and of magnetic compounds only two oxides, whose O vacancies were 0.3 and 0.9 eV too high."}, "notes": ["It is in a supercell of 60 atoms that repeats every 10.3 Å.", "In the compound the chemical potential of La is at most its element's, and wherever it is lower, the vacancy costs less by as much.", "Only the neutral defect was calculated, though in a crystal with a gap a charged one may cost less.", "An element's sites are numbered in the order in which the structure lists them.", "The remaining notes are on the crystal's structure and ground state.", "In our tests on oxides and fluorides of Cu or Ag that is beyond divalent, the gap in r²SCAN was typically 45 to 65% narrower than HSE06's, which may itself be too wide."], "caution": "Some of these results are doubtful; see the notes after them.", "values": {"formation_energy_with_its_atom_put_in_its_element_eV": 11.59, "the_same_with_no_atom_moved_eV": 13.9, "element_as": "double hcp La (space group P6_3/mmc)", "change_of_net_moment_muB": 1.0}, "structure": {"cell": {"a": 3.983, "b": 5.605, "c": 6.849, "beta": 103.64}, "sites": [["La", "1a", 0, 0, 0], ["La", "2n", 0.3857, 0.5, 0.7191], ["Cu", "1c", 0, 0, 0.5], ["O", "2j", 0.5, 0.2546, 0], ["O", "4o", 0.1296, 0.237, 0.3439]], "relaxed_in": "r²SCAN", "starting_structure": "a calculated one, made by putting other elements into a structure from the Materials Project or the Crystallography Open Database and relaxing it with the learned potential PET-OMat"}, "ground_state": {"method": "r²SCAN", "program": "dft", "energy_above_hull_meV_per_atom": 2, "magnetic_order": "none"}, "notes_on_the_results": {"notes": ["Those differ slightly, which adds to the error of any difference between the runs, and can by itself fail a check.", "Of the sites that DFT relaxed, the cheapest is La2.", "Relaxing moves the nearest atoms: 6 O by between 0.59 Å inwards and 0.22 Å outwards. The only distance that shortens by 0.4 Å or more, to under 3.6 Å, is O–O, from 2.75 to 1.34 Å.", "The crystal's gap in r²SCAN is 1.13 eV, and the vacancy leaves 1.0 empty states in it, about 0.8 eV above the valence band. Its filled levels lie up to about 0.1 eV above the valence band.", "A learned potential (PET-OMat) gave DFT its first guess. It also pushed the atoms around this vacancy to look for other minima, and the lowest that it reached in that way led DFT to the form that counts. Such a search can miss a still lower one. Eight further starting structures for DFT, on one of the sites, had a new bond between two of the vacancy's anions, or one anion moved into the empty site. Those gave no clearly lower form. Also relaxed: La2 from a starting structure with an anion in the empty site, 0.79 eV higher (its largest move is O's 2.53 Å, its shortest new contact is O–O at 1.44 Å and its highest filled level lies about 0.5 eV above the valence band); La2 from a starting structure with an anion in the empty site, 0.83 eV higher (its largest move is O's 1.80 Å and its shortest new contact is O–O at 1.31 Å); La2 from its first guess, 1.38 eV higher (its largest move is La's 0.35 Å); La2 from a starting structure with bonded anions, 1.40 eV higher; La2 from a starting structure with bonded anions, 2.75 eV higher. A further site was relaxed only with that potential, which puts La1 higher, though it can misrank them.", "The remaining notes are on the crystal's structure and ground state.", "The crystal's relaxation began in space group P-1 with 10 atoms in the primitive cell, and ended within 0.03 Å of the higher symmetry of space group P2/m."]}, "run_times": {"this_property": ["The learned potential PET-OMat, relaxations of a supercell with a vacancy (59 atoms, 2 defect positions): 55 s on 16 vCPUs (AMD EPYC).", "r²SCAN relaxation in a fixed cell, 23 runs (9 k-points): from 16 s (59 atoms, 6 steps) to 2.9 min (59 atoms, spin-polarised, 9 steps) on 16 vCPUs, summing to 28 min.", "r²SCAN single point, 31 runs (59 atoms, spin-polarised): from 18 s to 1.8 min (both of those: 9 k-points) on 16 vCPUs, summing to 28 min.", "r²SCAN single point, 2 runs (10 atoms): 8 s (54 k-points) and 19 s (96 k-points) on 4 vCPUs (Intel Xeon).", "r²SCAN single point (59 atoms, 9 k-points, spin-polarised): 3.9 min on 16 vCPUs (Intel Xeon).", "Together these used 16 vCPU-hours.", "Its runs, timed or not, include those on the perfect crystal, but not any shared ones behind its element's energy."]}}